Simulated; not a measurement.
{"formula": "Cu3Mn(PO4)4", "space_group": "Pm", "property": "Bader charges", "method": {"name": "r²SCAN+U (U = 3 eV on Cu and 1.7 eV on Mn), with Bader's analysis of the density", "program": "our DFT code", "known_error": "In our tests on over 100 crystals, our DFT code's and VASP's mean charges of an element differed by 0.01 e in the median, and by about 0.3 e at most, in perchlorates, where our DFT code's match a calculation with all the electrons."}, "notes": ["Sites are numbered by element in the order of the structure's list, and are given only where an element's atoms differ by 0.05 e or more.", "A Bader charge is not an oxidation state: in a salt it's usually smaller, and in an alloy it also counts how the atoms share the space.", "Our own script averages the atoms' charges, and gives any maximum of the density on a bond between two like atoms of a non-metal or metalloid to those atoms.", "The remaining notes are on the crystal's structure and ground state.", "In our tests on ten oxides and oxychlorides of divalent Cu, the gap in r²SCAN with a U missed measured ones by 0.4 eV on average, and was from 1.0 too narrow to 0.4 too wide.", "r²SCAN+U can choose the wrong magnetic order, or give one to a crystal that really has none.", "Where Cu is beyond divalent, the gap and the moments can be false: r²SCAN with a U gave both to LaCuO₃, whose films are paramagnetic metals (Wang et al., arXiv:2504.07369, 2025)."], "caution": "The crystal's structure or ground state is in some doubt; see the notes after the results.", "values": {"mean_charges_e": {"Cu": 1.47, "Mn": 2.08, "P": 3.86, "O": -1.37}, "charges_of_unlike_sites_e": {"Cu1": 1.52, "Cu2": 1.38, "Cu3": 1.51, "O1": -1.45, "O2": -1.4, "O3": -1.42, "O4": -1.39, "O5": -1.37, "O6": -1.42, "O7": -1.41, "O8": -1.41, "O9": -1.31, "O10": -1.35, "O11": -1.29, "O12": -1.38}, "mean_basin_volumes_Å3": {"Cu": 8.3, "Mn": 7.1, "P": 2.8, "O": 13.4}}, "structure": {"cell": {"a": 4.693, "b": 5.702, "c": 9.595, "beta": 90.88}, "sites": [["Cu", "1a", 0, 0, 0], ["Cu", "1a", 0.3664, 0, 0.501], ["Cu", "1b", 0.5034, 0.5, 0.9581], ["Mn", "1b", 0.8896, 0.5, 0.4519], ["P", "1a", 0.5484, 0, 0.8171], ["P", "1a", 0.8468, 0, 0.3129], ["P", "1b", 0.0568, 0.5, 0.1397], ["P", "1b", 0.3217, 0.5, 0.6355], ["O", "1a", 0.1664, 0, 0.3317], ["O", "1a", 0.2305, 0, 0.8401], ["O", "1a", 0.6033, 0, 0.6626], ["O", "1a", 0.7658, 0, 0.1587], ["O", "1b", 0.1276, 0.5, 0.2968], ["O", "1b", 0.2766, 0.5, 0.7904], ["O", "1b", 0.6375, 0.5, 0.6032], ["O", "1b", 0.7376, 0.5, 0.1205], ["O", "2c", 0.2113, 0.2924, 0.0655], ["O", "2c", 0.1525, 0.2978, 0.5599], ["O", "2c", 0.7104, 0.2081, 0.8917], ["O", "2c", 0.7035, 0.2168, 0.3862]], "relaxed_in": "r²SCAN+U (U = 3 eV on Cu and 1.7 eV on Mn)", "starting_structure": "a calculated one from the Materials Project"}, "ground_state": {"method": "r²SCAN+U", "program": "our DFT code", "energy_above_hull_meV_per_atom": 112, "magnetic_order": "ferrimagnetic", "kind_of_order_is_decided_in_this_method": false}, "notes_on_the_results": {"notes": ["The remaining notes are on the crystal's structure and ground state.", "The magnetic order is undecided, since the lowest states are too close to rank with confidence."]}, "run_times": {"this_property": ["Our DFT code, r²SCAN+U single point with Bader charges (24 atoms, 392 k-points, spin-polarised): 2.0 min on 16 vCPUs (AMD EPYC)."]}}